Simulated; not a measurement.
{"material": "amorphous SiO₂/largely crystalline HfO₂ with an oxide layer of 75% Ta and 25% In", "family": "dipole layers between amorphous silica and largely crystalline hafnia", "design": {"dopant": "In", "codopant": "Ta", "share": 75}, "added_cations_1e14_per_cm2": {"In": 1.81, "Ta": 5.44}, "method": "Learned potentials made this structure. NEP89 quenched the two films, and PET-MAD relaxed them, and then, with every mass set to 25 u, melted the middle of the stack at 5000 K, held it at 3200 K for 4.5 ps, cooled it to 1400 K in 9 ps and then to 100 K, and relaxed it. r²SCAN at 500 eV (PAW, Γ point, dipole correction) then relaxed it for up to 12 steps, towards 0.12 eV/Å. Atoms tagged 0 stayed where the potentials put them, and those tagged 2 moved as one body. The undoped stacks' and crystalline oxides' values were calculated beforehand in the DFT code, with the same PAW files. A threshold shift is the vacuum step of a blank, which is the same stack with a layer of HfO₂, less this stack's.", "check_against_measurements": "This method missed its check: for six elements, differences between mean shifts were 0.32 V off, where 0.25 was allowed and predicting no change gives 0.44. That supports a large change's direction, and not its size. The other quantities are unchecked. No measured shift was compared for In.", "limits": "There is no silicon channel, gate metal or fixed charge, and the layer was put at the interface by hand. The potentials have no explicit long-range electrostatics. PET-MAD's energies favour large dipoles more than r²SCAN's do, so it probably exaggerates differences between layers. The slab's free faces can set its gap. The melt's height is fixed by an assumed volume for each oxide, which the added thickness mostly repeats.", "note": "This is one small glass. Its step scatters from glass to glass by 0.6 to 1.2 V, depending on the layer, so only the mean of many is a prediction. A state's shares are as the DFT code divides it among the atoms, and another division would give other shares.", "zero_of_the_shifts": "The blank only adds HfO₂ to HfO₂, which should shift nothing, yet its vacuum step lies 0.26 ± 0.05 V from that of the stack with no layer, for an unknown cause. So the zero of these shifts is unsure by about that much, and those from the blank were mostly more negative than the measured ones. This layer's mean shift is negative from the blank and positive from the stack with no layer, so the calculation doesn't show which way it moves a threshold.", "threshold_shift_of_all_cells_V": {"mean": -0.148, "standard_error": 0.063, "cells": 125, "mean_from_the_stack_with_no_layer": 0.108}, "r2SCAN": {"vacuum_step_hafnia_less_silica_eV": -2.029, "slab_gap_eV": 3.673, "highest_filled_state_shares": {"O": 0.97, "Si": 0.03, "Hf": 0.0, "Ta": 0.0, "In": 0.01}, "lowest_empty_state_shares": {"O": 0.44, "Si": 0.0, "Hf": 0.56, "Ta": 0.0, "In": 0.0}, "threshold_shift_V": 0.384, "largest_force_left_eV_per_angstrom": 0.102, "dopants": {"In": {"effective_coordination_number": 4.11, "oxygen_bond_angstrom": 2.094, "share_of_its_oxygens_on_Si": 0.56, "share_of_its_oxygens_on_Hf": 0.44}, "Ta": {"effective_coordination_number": 4.95, "oxygen_bond_angstrom": 1.931, "share_of_its_oxygens_on_Si": 0.09, "share_of_its_oxygens_on_Hf": 0.61}}, "Si_O_Si_bridges": 45, "oxygens_on_one_Si": 6, "O_O_bonds": 0}, "structure_from_the_learned_potentials": {"cell_angstrom": [10.5, 10.5, 30.0], "elements": "O O O O O O Si Si Si O O O Si O Si Si Si Si O O O O O Si O O O Si O O Si O O O Si O O O Si O O Si O O O O O Si Si O Si O O O O O Si O O Si O Si O Si Si Si O O Si O O O O Hf Hf O Hf Hf O O Hf O O O Hf O O O O O O O Hf O Hf O O O O O Hf Hf O O O Hf Hf Hf O Hf O Hf O O O Hf O Hf O O O O O Hf O O O O O Hf O O Hf O Hf O O O Hf O O Hf Hf O Ta O O O O O O O O In Ta Ta O In O Ta O O O O O O Ta Ta O O", "tags": "11001100000011010001100001110101101101101100000100001011100001010101011112222112122221212122212121222122211211112112121221211112221211111111221211111111111111111111111111", "positions_angstrom": [[4.054, 5.351, 11.248], [5.357, 6.69, 13.227], [2.245, 6.961, 6.182], [9.739, 0.756, 5.395], [0.569, 1.081, 11.166], [6.808, 10.254, 10.511], [4.377, 3.445, 6.963], [8.325, 4.834, 6.743], [2.793, 5.748, 7.11], [3.972, 4.904, 6.331], [1.731, 2.239, 9.033], [9.006, 8.667, 5.723], [4.961, 10.332, 13.377], [4.171, 9.205, 12.496], [6.05, 4.673, 8.971], [7.584, 0.314, 11.837], [5.438, 9.182, 6.799], [8.047, 7.608, 6.52], [8.058, 1.578, 7.166], [2.654, 2.562, 11.358], [3.191, 7.666, 10.75], [2.16, 9.079, 7.932], [0.265, 2.458, 6.971], [9.608, 6.411, 8.754], [4.755, 3.789, 8.523], [7.078, 3.973, 10.024], [0.746, 4.889, 14.986], [0.161, 10.065, 11.431], [3.973, 8.956, 6.124], [9.27, 4.885, 12.611], [6.451, 1.424, 7.043], [7.637, 1.965, 11.794], [3.957, 4.479, 13.736], [10.213, 9.863, 7.602], [10.328, 5.052, 11.376], [0.179, 3.608, 10.673], [1.187, 9.284, 5.524], [5.561, 6.153, 9.489], [4.018, 1.667, 11.378], [9.506, 5.06, 7.856], [9.577, 6.015, 10.309], [4.926, 5.231, 12.685], [5.422, 9.258, 8.442], [1.712, 4.614, 7.582], [3.032, 2.526, 6.849], [6.487, 8.022, 6.393], [5.645, 2.652, 6.331], [3.994, 6.422, 9.973], [9.346, 2.083, 6.305], [3.34, 6.514, 8.422], [2.411, 8.58, 6.396], [6.914, 4.845, 7.59], [6.574, 10.375, 13.067], [8.411, 7.38, 8.129], [0.23, 9.34, 10.02], [9.098, 10.152, 11.98], [1.226, 2.394, 10.558], [0.404, 7.352, 8.525], [8.251, 6.157, 5.806], [1.647, 2.975, 7.604], [6.047, 0.08, 6.24], [2.816, 8.384, 12.167], [5.942, 1.275, 8.576], [6.654, 3.217, 11.4], [10.173, 9.781, 5.981], [5.559, 0.005, 9.493], [8.738, 3.546, 5.822], [4.182, 0.404, 10.327], [0.667, 8.96, 8.546], [5.225, 2.61, 10.996], [1.385, 9.246, 12.238], [4.232, 1.205, 12.925], [2.081, 2.567, 19.158], [1.994, 4.344, 23.073], [8.991, 4.338, 23.079], [0.242, 0.202, 22.781], [0.247, 6.927, 24.174], [7.437, 8.337, 20.401], [3.627, 8.012, 19.439], [7.245, 5.453, 22.794], [0.251, 3.231, 20.355], [7.245, 0.204, 22.788], [5.496, 5.784, 24.605], [0.226, 2.924, 22.59], [3.743, 1.674, 24.174], [8.534, 6.685, 20.553], [1.992, 0.534, 24.591], [0.515, 3.298, 17.145], [5.49, 2.972, 24.558], [1.975, 9.833, 20.984], [2.002, 8.227, 24.537], [3.761, 8.176, 22.586], [0.238, 1.676, 24.173], [8.998, 9.513, 20.855], [3.752, 6.929, 24.173], [8.41, 8.525, 16.074], [8.997, 8.225, 24.551], [4.904, 10.046, 18.214], [1.998, 5.788, 24.597], [1.985, 2.974, 24.54], [5.497, 9.589, 23.069], [0.17, 6.66, 20.564], [8.993, 0.529, 24.599], [3.746, 0.204, 22.779], [5.502, 8.226, 24.549], [5.718, 1.748, 18.354], [3.701, 10.032, 19.981], [5.496, 4.338, 23.082], [1.933, 1.528, 16.144], [3.752, 3.187, 20.393], [2.013, 3.978, 21.075], [7.21, 4.899, 19.984], [5.488, 0.529, 24.597], [9.416, 0.718, 15.321], [2.135, 6.507, 20.977], [7.241, 1.675, 24.181], [5.515, 9.278, 20.918], [8.992, 9.588, 23.072], [4.689, 9.889, 14.903], [9.0, 5.782, 24.603], [3.751, 2.925, 22.593], [4.21, 1.609, 16.907], [3.749, 5.451, 22.789], [3.133, 10.274, 16.606], [5.876, 6.977, 16.505], [5.153, 4.649, 20.935], [9.057, 4.228, 20.886], [8.984, 2.972, 24.557], [7.239, 2.922, 22.596], [1.995, 9.593, 23.066], [6.882, 3.08, 19.26], [0.243, 5.45, 22.788], [5.181, 8.039, 18.113], [10.294, 1.428, 20.12], [0.319, 10.046, 19.716], [4.59, 1.38, 20.115], [7.167, 0.845, 17.28], [7.666, 6.036, 15.012], [4.042, 6.803, 20.969], [5.848, 6.785, 19.862], [0.241, 8.175, 22.588], [7.249, 6.929, 24.18], [0.124, 2.319, 15.284], [7.251, 8.174, 22.591], [2.704, 2.828, 17.403], [2.271, 10.305, 18.456], [0.291, 8.062, 19.345], [8.995, 3.528, 15.054], [0.957, 2.52, 13.592], [9.549, 5.876, 16.604], [3.742, 8.275, 16.613], [0.432, 5.175, 19.079], [4.371, 3.439, 18.486], [4.693, 7.638, 14.846], [9.31, 5.249, 14.466], [7.788, 6.808, 16.766], [1.525, 9.526, 15.423], [2.047, 4.194, 13.276], [10.136, 7.246, 14.239], [1.236, 7.782, 14.927], [2.651, 4.648, 16.938], [2.653, 7.491, 13.602], [7.55, 5.572, 18.177], [1.21, 5.573, 11.988], [9.868, 10.295, 17.95], [6.312, 4.343, 12.509], [0.768, 5.224, 17.159], [8.588, 10.299, 16.681], [7.242, 8.376, 18.346], [1.45, 6.952, 16.563]]}, "structure_after_r2SCAN": {"cell_angstrom": [10.5, 10.5, 30.0], "elements": "O O O O O O Si Si Si O O O Si O Si Si Si Si O O O O O Si O O O Si O O Si O O O Si O O O Si O O Si O O O O O Si Si O Si O O O O O Si O O Si O Si O Si Si Si O O Si O O O O Hf Hf O Hf Hf O O Hf O O O Hf O O O O O O O Hf O Hf O O O O O Hf Hf O O O Hf Hf Hf O Hf O Hf O O O Hf O Hf O O O O O Hf O O O O O Hf O O Hf O Hf O O O Hf O O Hf Hf O Ta O O O O O O O O In Ta Ta O In O Ta O O O O O O Ta Ta O O", "tags": "11001100000011010001100001110101101101101100000100001011100001010101011112222112122221212122212121222122211211112112121221211112221211111111221211111111111111111111111111", "positions_angstrom": [[4.088, 5.309, 11.219], [5.51, 6.744, 13.03], [2.245, 6.961, 6.182], [9.739, 0.756, 5.395], [0.615, 1.085, 11.222], [6.832, 10.252, 10.496], [4.377, 3.445, 6.963], [8.325, 4.834, 6.743], [2.793, 5.748, 7.11], [3.972, 4.904, 6.331], [1.731, 2.239, 9.033], [9.006, 8.667, 5.723], [4.98, 10.28, 13.368], [4.175, 9.17, 12.487], [6.05, 4.673, 8.971], [7.61, 0.292, 11.826], [5.438, 9.182, 6.799], [8.047, 7.608, 6.52], [8.058, 1.578, 7.166], [2.709, 2.554, 11.343], [3.225, 7.646, 10.733], [2.16, 9.079, 7.932], [0.265, 2.458, 6.971], [9.608, 6.411, 8.754], [4.755, 3.789, 8.523], [7.081, 3.944, 10.0], [0.976, 5.356, 14.9], [0.19, 10.061, 11.432], [3.973, 8.956, 6.124], [9.363, 4.935, 12.58], [6.451, 1.424, 7.043], [7.698, 1.944, 11.786], [4.069, 4.648, 13.766], [10.213, 9.863, 7.602], [10.387, 5.069, 11.325], [0.228, 3.604, 10.687], [1.187, 9.284, 5.524], [5.58, 6.158, 9.484], [4.046, 1.631, 11.392], [9.506, 5.06, 7.856], [9.571, 6.007, 10.297], [5.037, 5.26, 12.614], [5.422, 9.258, 8.442], [1.712, 4.614, 7.582], [3.032, 2.526, 6.849], [6.487, 8.022, 6.393], [5.645, 2.652, 6.331], [4.012, 6.414, 9.958], [9.346, 2.083, 6.305], [3.34, 6.514, 8.422], [2.411, 8.58, 6.396], [6.914, 4.845, 7.59], [6.591, 10.355, 13.05], [8.411, 7.38, 8.129], [0.238, 9.376, 10.006], [9.123, 10.136, 11.969], [1.272, 2.386, 10.572], [0.404, 7.352, 8.525], [8.251, 6.157, 5.806], [1.647, 2.975, 7.604], [6.047, 0.08, 6.24], [2.821, 8.345, 12.153], [5.942, 1.275, 8.576], [6.699, 3.177, 11.378], [10.173, 9.781, 5.981], [5.572, 0.0, 9.49], [8.738, 3.546, 5.822], [4.197, 0.377, 10.334], [0.667, 8.96, 8.546], [5.273, 2.549, 11.021], [1.412, 9.225, 12.203], [4.239, 1.159, 12.94], [1.968, 2.316, 18.929], [1.848, 3.976, 22.934], [8.845, 3.97, 22.94], [0.096, -0.165, 22.642], [0.101, 6.56, 24.035], [7.308, 8.005, 20.29], [3.513, 7.695, 19.303], [7.099, 5.086, 22.655], [0.095, 2.921, 20.224], [7.099, -0.164, 22.649], [5.35, 5.416, 24.466], [0.08, 2.557, 22.451], [3.597, 1.307, 24.035], [8.396, 6.338, 20.458], [1.846, 0.167, 24.452], [0.638, 3.316, 16.793], [5.345, 2.604, 24.419], [1.835, 9.495, 20.843], [1.856, 7.86, 24.398], [3.615, 7.809, 22.446], [0.092, 1.308, 24.034], [8.859, 9.166, 20.721], [3.606, 6.562, 24.034], [8.091, 8.379, 15.913], [8.852, 7.857, 24.412], [4.792, 9.757, 18.088], [1.852, 5.42, 24.458], [1.84, 2.607, 24.401], [5.352, 9.222, 22.93], [0.01, 6.408, 20.508], [8.848, 0.162, 24.46], [3.601, -0.164, 22.64], [5.356, 7.858, 24.41], [5.616, 1.451, 18.218], [3.574, 9.706, 19.863], [5.351, 3.971, 22.942], [1.858, 1.312, 16.118], [3.62, 2.861, 20.258], [1.869, 3.609, 20.941], [7.072, 4.591, 19.832], [5.343, 0.162, 24.458], [9.352, 0.588, 15.082], [1.998, 6.163, 20.819], [7.095, 1.308, 24.042], [5.384, 8.942, 20.786], [8.847, 9.221, 22.933], [4.732, 9.789, 14.888], [8.854, 5.414, 24.464], [3.605, 2.558, 22.453], [4.141, 1.436, 16.77], [3.603, 5.084, 22.65], [3.098, 10.088, 16.485], [5.776, 6.646, 16.383], [5.025, 4.287, 20.819], [8.893, 3.861, 20.766], [8.839, 2.605, 24.418], [7.093, 2.555, 22.457], [1.85, 9.226, 22.926], [6.771, 2.765, 19.126], [0.098, 5.083, 22.649], [5.049, 7.728, 17.962], [10.196, 1.112, 19.899], [0.264, 9.752, 19.444], [4.442, 1.064, 19.975], [7.087, 0.625, 17.105], [7.672, 5.876, 14.895], [3.896, 6.449, 20.818], [5.708, 6.422, 19.729], [0.095, 7.807, 22.449], [7.104, 6.562, 24.041], [0.173, 2.127, 15.143], [7.105, 7.806, 22.452], [2.653, 2.738, 17.257], [2.154, 9.999, 18.34], [0.123, 7.754, 19.23], [9.28, 3.564, 14.95], [1.162, 2.678, 13.632], [9.517, 5.803, 16.55], [3.672, 8.029, 16.426], [0.283, 4.897, 19.021], [4.294, 3.191, 18.397], [4.732, 7.51, 14.694], [9.406, 5.327, 14.419], [7.694, 6.585, 16.693], [1.604, 9.349, 15.269], [2.154, 4.408, 13.244], [10.081, 7.368, 14.234], [1.248, 7.564, 14.932], [2.661, 4.678, 17.093], [2.678, 7.39, 13.536], [7.462, 5.261, 18.037], [1.274, 5.649, 11.866], [9.767, 9.982, 17.695], [6.376, 4.311, 12.482], [0.81, 5.26, 17.184], [8.494, 10.126, 16.413], [7.108, 8.016, 18.242], [1.263, 7.058, 16.772]]}, "run_times": ["melt and quench of 2 cells with the learned potential PET-MAD, 64 runs (170 atoms): 2,376 to 5,275 s each on 4 vCPUs (AMD EPYC, Intel Xeon).", "r²SCAN relaxation, 128 runs (170 atoms): 103 to 959 s each on 16 vCPUs (AMD EPYC, Intel Xeon).", "HSE06 single point, 4 runs (170 atoms): 453 to 756 s each on 16 vCPUs (AMD EPYC, Intel Xeon)."]}